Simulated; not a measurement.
{"series": "Core levels of the products of the adsorption of SnCl4 on bare silicides and aluminides", "what_changes": "the compound", "about": "These values are gathered from the members' own records, and the series may have further members that aren't given here. A pair of members is compared in the methods that have both. The methods disagree on it if two put it in opposite orders, each by more than any stated margin, and it's otherwise too close to tell if one is within that margin. Signs are counted likewise. A percentage is null where the mean size is within the margin. Agreement between methods doesn't show that they're right.", "quantities": [{"quantity": "Sn 3d5/2 binding energy from the Fermi level, in eV", "methods_and_checks": ["Plane-wave PAW DFT in VASP 6.6.1, as the difference of total energies with and without a core hole, corrected on a surface for the hole's periodic images. Each functional takes the same structure, which r²SCAN+rVV10 in our DFT code relaxed, mostly from a learned potential's proposal. Each element's binding energies are tied to one measured line, so the functionals' agreement on their size shows little, and it's their changes between members that test them. The runs have a frozen core, and on our test molecules r²SCAN's 2p shifts of Al, Si, P and S were on average 6 to 7% larger than all-electron PySCF's, by up to 0.6 eV, and some metals' were off by as large a share or more. A small shift whose initial- and final-state parts nearly cancel can be off by a larger one. A member with unlike atoms of an element gives the sort that its note names. Unless the quantity names an element, that atom can be of another element from one member to the next, as the one that binds comes first. Outside metals each face has its own zero, its vacuum level, so a change of binding energy between faces includes that of their potentials, and spectra wouldn't show it as it stands. Members can differ in their site and coverage, and their own records have the known errors."], "members": [{"member": "bare C54-TiSi₂(001)", "note": "3d5/2 of Sn in Cl2Sn, bonded to 2 Cl, and to 2 Si and 2 Ti of the surface; its sort is unchecked against measurements", "r²SCAN": 485.3, "RPBE": 485.24, "PBEsol": 485.25}, {"member": "bare CoSi₂(111), ending in a Si–Co–Si trilayer", "note": "3d5/2 of Sn in Cl2Sn, bonded to 2 Cl, and to Co of the surface; its sort is unchecked against measurements", "r²SCAN": 485.9, "RPBE": 485.81, "PBEsol": 485.78}, {"member": "bare NiSi(010), in the setting Pnma, whose b is the shortest axis", "note": "3d5/2 of Sn in Cl2Sn, bonded to 2 Cl, and to Si of the surface; its sort is unchecked against measurements", "r²SCAN": 485.7, "RPBE": 485.62, "PBEsol": 485.58}, {"member": "bare NiAl(110)", "note": "3d5/2 of Sn in ClSn, bonded to Cl, and to Ni of the surface; its sort is unchecked against measurements", "r²SCAN": 485.68, "RPBE": 485.6, "PBEsol": 485.59}, {"member": "bare RuAl(110)", "note": "3d5/2 of Sn in Cl2Sn, bonded to 2 Cl, and to Ru of the surface; its sort is unchecked against measurements", "r²SCAN": 485.59, "RPBE": 485.54, "PBEsol": 485.53}], "agreement": {"margin": 0.1, "all methods": {"on_each_member's_sign": {"agree": 5, "disagree": 0}, "on_each_pair's_order": {"agree": 7, "disagree": 0, "too_close_to_tell": 3}}, "RPBE against r²SCAN": {"on_each_member's_sign": {"agree": 5, "disagree": 0}, "on_each_pair's_order": {"agree": 7, "disagree": 0, "too_close_to_tell": 3}, "mean_difference": -0.072, "mean_absolute_difference_as_percent_of_the_mean_size": 0.0, "mean_absolute_difference_in_changes_between_members_as_percent_of_their_mean_size": 7.6}, "PBEsol against r²SCAN": {"on_each_member's_sign": {"agree": 5, "disagree": 0}, "on_each_pair's_order": {"agree": 7, "disagree": 0, "too_close_to_tell": 3}, "mean_difference": -0.088, "mean_absolute_difference_as_percent_of_the_mean_size": 0.0, "mean_absolute_difference_in_changes_between_members_as_percent_of_their_mean_size": 15.3}}}, {"quantity": "shift from free SnCl4's Sn bonded to 4 Cl, in eV", "methods_and_checks": ["Plane-wave PAW DFT in VASP 6.6.1, as the difference of total energies with and without a core hole, corrected on a surface for the hole's periodic images. Each functional takes the same structure, which r²SCAN+rVV10 in our DFT code relaxed, mostly from a learned potential's proposal. Each element's binding energies are tied to one measured line, so the functionals' agreement on their size shows little, and it's their changes between members that test them. The runs have a frozen core, and on our test molecules r²SCAN's 2p shifts of Al, Si, P and S were on average 6 to 7% larger than all-electron PySCF's, by up to 0.6 eV, and some metals' were off by as large a share or more. A small shift whose initial- and final-state parts nearly cancel can be off by a larger one. A member with unlike atoms of an element gives the sort that its note names. Unless the quantity names an element, that atom can be of another element from one member to the next, as the one that binds comes first. Outside metals each face has its own zero, its vacuum level, so a change of binding energy between faces includes that of their potentials, and spectra wouldn't show it as it stands. Members can differ in their site and coverage, and their own records have the known errors."], "members": [{"member": "bare C54-TiSi₂(001)", "note": "3d5/2 of Sn in Cl2Sn, bonded to 2 Cl, and to 2 Si and 2 Ti of the surface; counted from free SnCl4's Sn bonded to 4 Cl; its sort is unchecked against measurements", "r²SCAN": -5.93, "RPBE": -5.77, "PBEsol": -5.63}, {"member": "bare CoSi₂(111), ending in a Si–Co–Si trilayer", "note": "3d5/2 of Sn in Cl2Sn, bonded to 2 Cl, and to Co of the surface; counted from free SnCl4's Sn bonded to 4 Cl; its sort is unchecked against measurements", "r²SCAN": -3.81, "RPBE": -3.8, "PBEsol": -3.74}, {"member": "bare NiSi(010), in the setting Pnma, whose b is the shortest axis", "note": "3d5/2 of Sn in Cl2Sn, bonded to 2 Cl, and to Si of the surface; counted from free SnCl4's Sn bonded to 4 Cl; its sort is unchecked against measurements", "r²SCAN": -4.58, "RPBE": -4.52, "PBEsol": -4.4}, {"member": "bare NiAl(110)", "note": "3d5/2 of Sn in ClSn, bonded to Cl, and to Ni of the surface; counted from free SnCl4's Sn bonded to 4 Cl; its sort is unchecked against measurements", "r²SCAN": -4.49, "RPBE": -4.45, "PBEsol": -4.32}, {"member": "bare RuAl(110)", "note": "3d5/2 of Sn in Cl2Sn, bonded to 2 Cl, and to Ru of the surface; counted from free SnCl4's Sn bonded to 4 Cl; its sort is unchecked against measurements", "r²SCAN": -4.66, "RPBE": -4.55, "PBEsol": -4.39}], "agreement": {"margin": 0.1, "all methods": {"on_each_member's_sign": {"agree": 5, "disagree": 0}, "on_each_pair's_order": {"agree": 7, "disagree": 0, "too_close_to_tell": 3}}, "RPBE against r²SCAN": {"on_each_member's_sign": {"agree": 5, "disagree": 0}, "on_each_pair's_order": {"agree": 7, "disagree": 0, "too_close_to_tell": 3}, "mean_difference": 0.076, "mean_absolute_difference_as_percent_of_the_mean_size": 1.6, "mean_absolute_difference_in_changes_between_members_as_percent_of_their_mean_size": 8.4}, "PBEsol against r²SCAN": {"on_each_member's_sign": {"agree": 5, "disagree": 0}, "on_each_pair's_order": {"agree": 7, "disagree": 0, "too_close_to_tell": 3}, "mean_difference": 0.198, "mean_absolute_difference_as_percent_of_the_mean_size": 4.2, "mean_absolute_difference_in_changes_between_members_as_percent_of_their_mean_size": 12.7}}}, {"quantity": "Cl 2p3/2 binding energy from the Fermi level, in eV", "methods_and_checks": ["Plane-wave PAW DFT in VASP 6.6.1, as the difference of total energies with and without a core hole, corrected on a surface for the hole's periodic images. Each functional takes the same structure, which r²SCAN+rVV10 in our DFT code relaxed, mostly from a learned potential's proposal. Each element's binding energies are tied to one measured line, so the functionals' agreement on their size shows little, and it's their changes between members that test them. The runs have a frozen core, and on our test molecules r²SCAN's 2p shifts of Al, Si, P and S were on average 6 to 7% larger than all-electron PySCF's, by up to 0.6 eV, and some metals' were off by as large a share or more. A small shift whose initial- and final-state parts nearly cancel can be off by a larger one. A member with unlike atoms of an element gives the sort that its note names. Unless the quantity names an element, that atom can be of another element from one member to the next, as the one that binds comes first. Outside metals each face has its own zero, its vacuum level, so a change of binding energy between faces includes that of their potentials, and spectra wouldn't show it as it stands. Members can differ in their site and coverage, and their own records have the known errors."], "members": [{"member": "bare C54-TiSi₂(001)", "note": "2p3/2 of Cl in Cl2Sn, bonded to Sn, and to Ti of the surface; its sort is unchecked against measurements", "r²SCAN": 198.44, "RPBE": 198.46, "PBEsol": 198.51}, {"member": "bare CoSi₂(111), ending in a Si–Co–Si trilayer", "note": "2p3/2 of Cl, bonded to Si and Co of the surface; its sort is unchecked against measurements", "r²SCAN": 198.86, "RPBE": 198.88, "PBEsol": 198.94}, {"member": "bare NiSi(010), in the setting Pnma, whose b is the shortest axis", "note": "2p3/2 of Cl, bonded to Si of the surface; its sort is unchecked against measurements", "r²SCAN": 198.73, "RPBE": 198.74, "PBEsol": 198.76}, {"member": "bare NiAl(110)", "note": "2p3/2 of Cl, bonded to Al and 2 Ni of the surface; its sort is unchecked against measurements", "r²SCAN": 198.87, "RPBE": 198.91, "PBEsol": 198.96}, {"member": "bare RuAl(110)", "note": "2p3/2 of Cl, bonded to Al and 2 Ru of the surface; its sort is unchecked against measurements", "r²SCAN": 198.85, "RPBE": 198.9, "PBEsol": 198.97}], "agreement": {"margin": 0.1, "all methods": {"on_each_member's_sign": {"agree": 5, "disagree": 0}, "on_each_pair's_order": {"agree": 7, "disagree": 0, "too_close_to_tell": 3}}, "RPBE against r²SCAN": {"on_each_member's_sign": {"agree": 5, "disagree": 0}, "on_each_pair's_order": {"agree": 7, "disagree": 0, "too_close_to_tell": 3}, "mean_difference": 0.028, "mean_absolute_difference_as_percent_of_the_mean_size": 0.0, "mean_absolute_difference_in_changes_between_members_as_percent_of_their_mean_size": 10.1}, "PBEsol against r²SCAN": {"on_each_member's_sign": {"agree": 5, "disagree": 0}, "on_each_pair's_order": {"agree": 7, "disagree": 0, "too_close_to_tell": 3}, "mean_difference": 0.078, "mean_absolute_difference_as_percent_of_the_mean_size": 0.0, "mean_absolute_difference_in_changes_between_members_as_percent_of_their_mean_size": 20.2}}}, {"quantity": "shift from free SnCl4's Cl bonded to Sn, in eV", "methods_and_checks": ["Plane-wave PAW DFT in VASP 6.6.1, as the difference of total energies with and without a core hole, corrected on a surface for the hole's periodic images. Each functional takes the same structure, which r²SCAN+rVV10 in our DFT code relaxed, mostly from a learned potential's proposal. Each element's binding energies are tied to one measured line, so the functionals' agreement on their size shows little, and it's their changes between members that test them. The runs have a frozen core, and on our test molecules r²SCAN's 2p shifts of Al, Si, P and S were on average 6 to 7% larger than all-electron PySCF's, by up to 0.6 eV, and some metals' were off by as large a share or more. A small shift whose initial- and final-state parts nearly cancel can be off by a larger one. A member with unlike atoms of an element gives the sort that its note names. Unless the quantity names an element, that atom can be of another element from one member to the next, as the one that binds comes first. Outside metals each face has its own zero, its vacuum level, so a change of binding energy between faces includes that of their potentials, and spectra wouldn't show it as it stands. Members can differ in their site and coverage, and their own records have the known errors."], "members": [{"member": "bare C54-TiSi₂(001)", "note": "2p3/2 of Cl in Cl2Sn, bonded to Sn, and to Ti of the surface; counted from free SnCl4's Cl bonded to Sn; its sort is unchecked against measurements", "r²SCAN": -4.08, "RPBE": -4.04, "PBEsol": -3.91}, {"member": "bare CoSi₂(111), ending in a Si–Co–Si trilayer", "note": "2p3/2 of Cl, bonded to Si and Co of the surface; counted from free SnCl4's Cl bonded to Sn; its sort is unchecked against measurements", "r²SCAN": -2.13, "RPBE": -2.22, "PBEsol": -2.13}, {"member": "bare NiSi(010), in the setting Pnma, whose b is the shortest axis", "note": "2p3/2 of Cl, bonded to Si of the surface; counted from free SnCl4's Cl bonded to Sn; its sort is unchecked against measurements", "r²SCAN": -2.83, "RPBE": -2.88, "PBEsol": -2.77}, {"member": "bare NiAl(110)", "note": "2p3/2 of Cl, bonded to Al and 2 Ni of the surface; counted from free SnCl4's Cl bonded to Sn; its sort is unchecked against measurements", "r²SCAN": -2.58, "RPBE": -2.63, "PBEsol": -2.49}, {"member": "bare RuAl(110)", "note": "2p3/2 of Cl, bonded to Al and 2 Ru of the surface; counted from free SnCl4's Cl bonded to Sn; its sort is unchecked against measurements", "r²SCAN": -2.68, "RPBE": -2.68, "PBEsol": -2.5}], "agreement": {"margin": 0.1, "all methods": {"on_each_member's_sign": {"agree": 5, "disagree": 0}, "on_each_pair's_order": {"agree": 9, "disagree": 0, "too_close_to_tell": 1}}, "RPBE against r²SCAN": {"on_each_member's_sign": {"agree": 5, "disagree": 0}, "on_each_pair's_order": {"agree": 9, "disagree": 0, "too_close_to_tell": 1}, "mean_difference": -0.03, "mean_absolute_difference_as_percent_of_the_mean_size": 1.6, "mean_absolute_difference_in_changes_between_members_as_percent_of_their_mean_size": 7.5}, "PBEsol against r²SCAN": {"on_each_member's_sign": {"agree": 5, "disagree": 0}, "on_each_pair's_order": {"agree": 9, "disagree": 0, "too_close_to_tell": 1}, "mean_difference": 0.1, "mean_absolute_difference_as_percent_of_the_mean_size": 3.5, "mean_absolute_difference_in_changes_between_members_as_percent_of_their_mean_size": 11.3}}}, {"quantity": "shift from the substrate's own line, of a surface atom that the species has changed, in eV", "methods_and_checks": ["Plane-wave PAW DFT in VASP 6.6.1, as the difference of total energies with and without a core hole, corrected on a surface for the hole's periodic images. Each functional takes the same structure, which r²SCAN+rVV10 in our DFT code relaxed, mostly from a learned potential's proposal. Each element's binding energies are tied to one measured line, so the functionals' agreement on their size shows little, and it's their changes between members that test them. The runs have a frozen core, and on our test molecules r²SCAN's 2p shifts of Al, Si, P and S were on average 6 to 7% larger than all-electron PySCF's, by up to 0.6 eV, and some metals' were off by as large a share or more. A small shift whose initial- and final-state parts nearly cancel can be off by a larger one. A member with unlike atoms of an element gives the sort that its note names. Unless the quantity names an element, that atom can be of another element from one member to the next, as the one that binds comes first. Outside metals each face has its own zero, its vacuum level, so a change of binding energy between faces includes that of their potentials, and spectra wouldn't show it as it stands. Members can differ in their site and coverage, and their own records have the known errors."], "members": [{"member": "bare C54-TiSi₂(001)", "note": "2p3/2 of surface Ti bonded to 8 Si, and to Cl of the species; its sort is unchecked against measurements", "r²SCAN": 0.91, "RPBE": 0.84, "PBEsol": 0.84}, {"member": "bare CoSi₂(111), ending in a Si–Co–Si trilayer", "note": "2p3/2 of surface Co bonded to 7 Si, and to Cl of the species; its sort is unchecked against measurements", "r²SCAN": -0.22, "RPBE": -0.23, "PBEsol": -0.21}, {"member": "bare NiSi(010), in the setting Pnma, whose b is the shortest axis", "note": "2p3/2 of surface Ni bonded to 4 Si, and to Cl of the species; its sort is unchecked against measurements", "r²SCAN": -0.91, "RPBE": -0.89, "PBEsol": -0.88}, {"member": "bare NiAl(110)", "note": "2p3/2 of surface Ni bonded to 6 Al and 4 Ni, and to Cl of the species; its sort is unchecked against measurements", "r²SCAN": -0.42, "RPBE": -0.43, "PBEsol": -0.42}, {"member": "bare RuAl(110)", "note": "3d5/2 of surface Ru bonded to 6 Al and 4 Ru, and to Cl of the species; its sort is unchecked against measurements", "r²SCAN": -0.03, "RPBE": -0.03, "PBEsol": -0.01}], "agreement": {"margin": 0.1, "all methods": {"on_each_member's_sign": {"agree": 4, "disagree": 0, "too_close_to_tell": 1}, "on_each_pair's_order": {"agree": 10, "disagree": 0}}, "RPBE against r²SCAN": {"on_each_member's_sign": {"agree": 4, "disagree": 0, "too_close_to_tell": 1}, "on_each_pair's_order": {"agree": 10, "disagree": 0}, "mean_difference": -0.014, "mean_absolute_difference_as_percent_of_the_mean_size": 4.4, "mean_absolute_difference_in_changes_between_members_as_percent_of_their_mean_size": 4.7}, "PBEsol against r²SCAN": {"on_each_member's_sign": {"agree": 4, "disagree": 0, "too_close_to_tell": 1}, "on_each_pair's_order": {"agree": 10, "disagree": 0}, "mean_difference": -0.002, "mean_absolute_difference_as_percent_of_the_mean_size": 5.2, "mean_absolute_difference_in_changes_between_members_as_percent_of_their_mean_size": 5.5}}}]}